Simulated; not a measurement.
{"formula": "KMoOCl4", "space_group": "P2_1/c", "property": "Bader charges", "method": {"name": "r²SCAN+U+rVV10 (U = 2.7 eV on Mo), with Bader's analysis of the density", "program": "our DFT code", "known_error": "In our tests on over 100 crystals, our DFT code's and VASP's mean charges of an element differed by 0.01 e in the median, and by about 0.3 e at most, in perchlorates, where our DFT code's match a calculation with all the electrons."}, "notes": ["Sites are numbered by element in the order of the structure's list, and are given only where an element's atoms differ by 0.05 e or more.", "A Bader charge is not an oxidation state: in a salt it's usually smaller, and in an alloy it also counts how the atoms share the space.", "Our own script averages the atoms' charges, and gives any maximum of the density on a bond between two like atoms of a non-metal or metalloid to those atoms.", "The remaining notes are on the crystal's structure and ground state.", "r²SCAN+U+rVV10 can choose the wrong magnetic order, or give one to a crystal that really has none.", "A U can give moments to a compound with one d electron that really has none, as it does the metal SrVO₃, and VO₂, whose ions really pair."], "caution": "The crystal's structure or ground state is in some doubt; see the notes after the results.", "structure": {"cell": {"a": 6.546, "b": 9.015, "c": 22.897, "beta": 92.59}, "sites": [["K", "4e", 0.1747, 0.2147, 0.034], ["K", "4e", 0.2469, 0.0098, 0.2643], ["Mo", "4e", 0.222, 0.6079, 0.1193], ["Mo", "4e", 0.286, 0.0197, 0.863], ["O", "4e", -0.0012, 0.5349, 0.135], ["O", "4e", 0.5071, 0.543, 0.3407], ["Cl", "4e", 0.0486, 0.672, 0.339], ["Cl", "4e", 0.1158, 0.6422, 0.5953], ["Cl", "4e", 0.1615, 0.1477, 0.7788], ["Cl", "4e", 0.2387, 0.5665, 0.0179], ["Cl", "4e", 0.2849, 0.5744, 0.4596], ["Cl", "4e", 0.3431, 0.6939, 0.2122], ["Cl", "4e", 0.3776, 0.2535, 0.9072], ["Cl", "4e", 0.4406, 0.1008, 0.6328]], "relaxed_in": "r²SCAN+U+rVV10 (U = 2.7 eV on Mo)", "starting_structure": "a calculated one from the Materials Project"}, "values": {"mean_charges_e": {"K": 0.89, "Mo": 2.26, "O": -0.76, "Cl": -0.6}, "charges_of_unlike_sites_e": {"Cl1": -0.59, "Cl2": -0.63, "Cl3": -0.6, "Cl4": -0.57, "Cl5": -0.6, "Cl6": -0.6, "Cl7": -0.61, "Cl8": -0.59}, "mean_basin_volumes_Å3": {"K": 21.2, "Mo": 11.7, "O": 17.6, "Cl": 29.4}}, "ground_state": {"method": "r²SCAN+U+rVV10", "program": "our DFT code", "energy_above_hull_meV_per_atom": 0, "magnetic_order": "antiferromagnetic", "kind_of_order_is_decided_in_this_method": false}, "notes_on_the_results": {"notes": ["The remaining notes are on the crystal's structure and ground state.", "The magnetic order is undecided, since the lowest states are too close to rank with confidence.", "The gap depends on the order: in r²SCAN+U+rVV10 and on the same k-points, another state, with a net moment of 0.5 μB per formula unit, has a gap that is 0.08 eV narrower.", "The gap in r²SCAN+U+rVV10 may be too narrow, but a U on Mo or W can also open a gap in a crystal that is really a metal."]}, "run_times": {"this_property": ["Our DFT code, r²SCAN+U+rVV10 single point with Bader charges (56 atoms, 36 k-points, spin-polarised): 7.6 min on 16 vCPUs (AMD EPYC)."]}}